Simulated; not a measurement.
{"formula": "NH4V(NH3)O(PO4)", "space_group": "P2_1", "property": "electric field gradients and quadrupole couplings", "method": {"name": "r²SCAN+U+rVV10 (U = 1 eV on V)", "program": "dft", "known_error": "In our tests on 74 crystals, none a known magnet or with a U, 83 quadrupole couplings lay typically 10% from the measured ones, but small ones can be far off, and in four salts with nearly degenerate d orbitals Fe's Mössbauer splittings were mostly 1.6 to 3 times too large."}, "notes": ["The gradients are for atoms at rest. Vzz is the tensor's principal value of largest size. A coupling is the size of eQVzz/h, for the isotope's tabulated quadrupole moment Q (Stone, IAEA, INDC(NDS)-0833, 2021). A site's number counts its element's sites in the structure's order.", "The gradients are those of the magnetic state, whose order, uneven filling of the orbitals or slight distortion can give a site a gradient or an asymmetry that the structure's symmetry forbids. Where it makes a site's atoms differ, the largest is given. An NQR line leaves out the hyperfine field of that order, which would split it.", "Our tests had no ²H, and no ¹⁴N in a molecule. Where water or a CH₃, NH₃ or NH₄ group turns, a measured coupling is an average, and can be far smaller.", "The remaining notes are on the crystal's structure and ground state.", "r²SCAN+U+rVV10 can choose the wrong magnetic order, or give one to a crystal that really has none.", "A U can give moments to a compound with one d electron that really has none, as it does the metal SrVO₃, and VO₂, whose ions really pair."], "caution": "Some of these results are doubtful; see the notes after them.", "structure": {"cell": {"a": 6.727, "b": 4.869, "c": 8.317, "beta": 90.2}, "sites": [["V", "2a", 0.1472, 0, 0.3364], ["P", "2a", 0.1293, 0.9547, 0.7242], ["O", "2a", 0.0323, 0.2818, 0.1894], ["O", "2a", 0.0782, 0.2606, 0.7258], ["O", "2a", 0.1215, 0.8321, 0.5499], ["O", "2a", 0.3283, 0.8575, 0.245], ["O", "2a", 0.3334, 0.9151, 0.7991], ["N", "2a", 0.3351, 0.3103, 0.4396], ["N", "2a", 0.3333, 0.4347, 0.9837], ["H", "2a", 0.2052, 0.4074, 0.0502], ["H", "2a", 0.2607, 0.4808, 0.4775], ["H", "2a", 0.3243, 0.6134, 0.9163], ["H", "2a", 0.3479, 0.2727, 0.9058], ["H", "2a", 0.437, 0.3674, 0.3546], ["H", "2a", 0.4135, 0.2435, 0.537], ["H", "2a", 0.4523, 0.4432, 0.0611]], "relaxed_in": "r²SCAN+U+rVV10 (U = 1 eV on V)", "starting_structure": "a calculated one from the Materials Project"}, "values": {"sites": {"V": {"Vzz_1e21_V_per_m2": 7.57, "asymmetry": 0.06, "Vzz_axis": "towards a neighbouring O", "isotope": "51V", "quadrupole_coupling_size_MHz": 9.51, "highest_NQR_line_MHz": 2.04}, "P": {"Vzz_1e21_V_per_m2": 2.36, "asymmetry": 0.96}, "O1": {"Vzz_1e21_V_per_m2": 8.43, "asymmetry": 0.68, "isotope": "17O", "quadrupole_coupling_size_MHz": 5.22, "highest_NQR_line_MHz": 1.46}, "O2": {"Vzz_1e21_V_per_m2": 9.47, "asymmetry": 0.14, "isotope": "17O", "quadrupole_coupling_size_MHz": 5.86, "highest_NQR_line_MHz": 1.75}, "O3": {"Vzz_1e21_V_per_m2": 8.57, "asymmetry": 0.42, "isotope": "17O", "quadrupole_coupling_size_MHz": 5.3, "highest_NQR_line_MHz": 1.54}, "O4": {"Vzz_1e21_V_per_m2": -1.79, "asymmetry": 0.36, "isotope": "17O", "quadrupole_coupling_size_MHz": 1.11, "highest_NQR_line_MHz": 0.324}, "O5": {"Vzz_1e21_V_per_m2": 8.04, "asymmetry": 0.1, "isotope": "17O", "quadrupole_coupling_size_MHz": 4.97, "highest_NQR_line_MHz": 1.49}, "N1": {"Vzz_1e21_V_per_m2": -4.89, "asymmetry": 0.19, "isotope": "14N", "quadrupole_coupling_size_MHz": 2.41, "highest_NQR_line_MHz": 1.93}, "N2": {"Vzz_1e21_V_per_m2": 0.59, "asymmetry": 1.0, "isotope": "14N", "quadrupole_coupling_size_MHz": 0.291, "highest_NQR_line_MHz": 0.291}, "H1": {"Vzz_1e21_V_per_m2": 2.65, "asymmetry": 0.0, "isotope": "2H", "quadrupole_coupling_size_MHz": 0.183, "highest_NQR_line_MHz": 0.137}, "H2": {"Vzz_1e21_V_per_m2": 3.29, "asymmetry": 0.07, "isotope": "2H", "quadrupole_coupling_size_MHz": 0.227, "highest_NQR_line_MHz": 0.174}, "H3": {"Vzz_1e21_V_per_m2": 2.55, "asymmetry": 0.04, "isotope": "2H", "quadrupole_coupling_size_MHz": 0.176, "highest_NQR_line_MHz": 0.134}, "H4": {"Vzz_1e21_V_per_m2": 2.95, "asymmetry": 0.03, "isotope": "2H", "quadrupole_coupling_size_MHz": 0.204, "highest_NQR_line_MHz": 0.155}, "H5": {"Vzz_1e21_V_per_m2": 3.12, "asymmetry": 0.05, "isotope": "2H", "quadrupole_coupling_size_MHz": 0.215, "highest_NQR_line_MHz": 0.164}, "H6": {"Vzz_1e21_V_per_m2": 3.5, "asymmetry": 0.07, "isotope": "2H", "quadrupole_coupling_size_MHz": 0.242, "highest_NQR_line_MHz": 0.185}, "H7": {"Vzz_1e21_V_per_m2": 2.92, "asymmetry": 0.02, "isotope": "2H", "quadrupole_coupling_size_MHz": 0.202, "highest_NQR_line_MHz": 0.152}}}, "ground_state": {"method": "r²SCAN+U+rVV10", "program": "dft", "energy_above_hull_meV_per_atom": 0, "magnetic_order": "ferromagnetic", "kind_of_order_is_decided_in_this_method": false}, "notes_on_the_results": {"notes": ["Among the atoms of V, Vzz lies along 2 different directions.", "By Löwdin's projections, V's d orbitals hold 3.25 electrons, and dxy + dx²−y² − (dxz + dyz)/2 − dz² is +0.30, with z along the axis of Vzz. These counts move charge from anions to cations, so they compare only between sites with like neighbours, and to about 0.03 electron. A positive imbalance makes Vzz more positive, but uneven p orbitals, which aren't counted, often outweigh it.", "Where the asymmetry is near 1, Vzz's sign and axis say little.", "The remaining notes are on the crystal's structure and ground state.", "The magnetic order is undecided, since the lowest states are too close to rank with confidence.", "The electrons with a U may settle in several states, and this is the lowest that a search found in this cell."]}, "run_times": {"this_property": ["r²SCAN+U+rVV10 single point with electric field gradients (32 atoms, 168 k-points, spin-polarised): 49 s on 16 vCPUs (AMD EPYC).", "r²SCAN+U+rVV10 single point (32 atoms, 168 k-points, spin-polarised): 64 s on 16 vCPUs (AMD EPYC).", "Together these used 30 vCPU-minutes."]}}